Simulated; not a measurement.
{"material": "amorphous Ni₇₇Y₂₃", "nominal_atomic_percent": {"Ni": 77.0, "Y": 23.0}, "how_its_cells_were_made": "The learned potential PET-MAD-S 1.6 cooled 6 melts of about 100 atoms (starting temperature 1700 to 1800 K) at 13 to 14 K/ps, with its pressure corrected to DFT's, to 45% of their starting temperature, and then to 300 K in a few ps. VASP, in r²SCAN at one k-point, with collinear spin from a ferromagnetic start, then relaxed each glass's atoms and volume at 0 K. So fast a quench leaves more disorder than a real glass has, and the composition may really crystallise or unmix.", "cell": "Number 4 of 6. One cell's values scatter about the glass's.", "atoms_in_the_cell": {"Ni": 79, "Y": 24}, "structure": {"method": "A learned potential's quench, relaxed in r²SCAN by VASP.", "cubic_cell_side_angstrom": 11.398, "positions_angstrom": {"Ni": [[9.51, 3.46, 9.71], [4.92, 8.81, 0.53], [4.78, 8.57, 3.02], [5.9, 6.7, 0.11], [10.85, 4.46, 8.14], [9.08, 1.24, 9.43], [2.87, 4.93, 2.57], [8.61, 0.5, 2.24], [8.88, 10.31, 8.99], [6.76, 8.17, 4.63], [4.78, 0.77, 4.62], [2.67, 3.24, 0.94], [8.25, 0.07, 6.95], [1.08, 5.42, 6.42], [11.22, 3.56, 5.36], [8.81, 7.49, 6.13], [6.31, 4.0, 6.99], [2.61, 1.44, 9.26], [5.76, 7.09, 9.13], [11.36, 1.85, 9.19], [10.07, 8.1, 2.1], [0.91, 5.17, 4.03], [7.67, 2.69, 2.43], [5.48, 4.7, 9.74], [8.54, 10.97, 11.25], [1.38, 0.05, 7.37], [6.36, 1.69, 6.5], [2.77, 4.14, 5.04], [10.96, 0.26, 3.34], [9.65, 9.52, 6.91], [2.31, 9.29, 6.27], [6.35, 10.86, 5.88], [5.97, 10.93, 0.03], [1.04, 11.19, 1.45], [3.85, 6.89, 1.62], [0.38, 9.46, 3.0], [8.45, 6.65, 1.32], [5.13, 4.77, 5.09], [4.57, 10.7, 1.95], [6.32, 0.77, 2.04], [2.43, 9.5, 8.65], [0.53, 8.91, 0.53], [9.53, 8.71, 11.14], [1.89, 7.37, 7.58], [7.18, 3.03, 9.13], [10.2, 10.36, 1.43], [4.76, 2.63, 8.39], [2.48, 1.43, 5.37], [7.17, 3.42, 4.68], [7.56, 5.6, 5.37], [1.48, 1.58, 11.3], [1.41, 5.56, 9.02], [10.97, 6.78, 7.78], [9.95, 5.41, 6.02], [9.51, 2.01, 4.01], [6.08, 10.36, 3.71], [5.76, 6.74, 6.37], [4.94, 9.45, 9.44], [9.41, 8.05, 8.85], [7.54, 1.63, 0.14], [7.94, 7.0, 10.46], [2.08, 5.3, 0.06], [4.72, 9.16, 5.42], [0.62, 8.01, 9.66], [0.24, 10.36, 5.47], [11.39, 1.24, 5.52], [0.46, 4.28, 1.44], [10.48, 0.25, 7.53], [4.14, 8.2, 7.54], [4.44, 4.85, 0.56], [7.13, 9.13, 10.26], [0.33, 9.21, 7.63], [0.69, 3.69, 10.37], [4.33, 2.73, 6.04], [7.24, 1.09, 4.29], [3.06, 1.03, 1.67], [2.73, 9.04, 1.66], [3.08, 3.83, 9.87], [8.7, 7.19, 3.74]], "Y": [[3.31, 6.94, 4.74], [10.56, 5.99, 10.77], [4.86, 2.19, 11.17], [1.2, 2.43, 3.23], [4.77, 2.87, 3.1], [3.09, 10.71, 10.92], [11.32, 7.67, 5.16], [2.64, 10.55, 3.92], [8.07, 5.63, 8.2], [1.61, 2.91, 7.4], [3.23, 7.33, 10.32], [4.0, 11.34, 7.23], [7.49, 4.36, 0.15], [6.95, 8.87, 7.47], [7.39, 9.12, 1.65], [8.95, 10.18, 4.45], [1.07, 6.89, 2.01], [6.18, 6.01, 2.92], [10.26, 1.99, 0.69], [6.6, 0.42, 9.02], [9.58, 4.69, 3.25], [3.9, 5.3, 7.64], [9.04, 2.66, 6.77], [11.31, 10.7, 10.02]]}}, "density": {"method": "The volume that VASP's r²SCAN gave after the learned potential's quench.", "known_error": "Against 31 measured amorphous metals it was 3% high on average, and its root-mean-square error in a change was 9%.", "g_per_cm3": 7.59}}